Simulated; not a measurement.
{"reaction": "SnH3(SMe) → SnH2 + MeSH", "what": "Reductive elimination of H–SMe from trihydrido(methanethiolato)tin, in the gas", "ligands": {"SMe": "methanethiolato"}, "about": "Each species is calculated as one uncharged molecule in vacuum, in its lowest form found, whatever its form in a real solid, liquid or vapour. Molecules are chosen to fill series, and some have never been made.", "series": ["Reductive elimination of H–SMe from MH3(SMe), in the gas", "Reductive elimination of H–X from SnH3X, in the gas"], "method": {"program": "The DFT code, in Gaussian basis sets, with all electrons and scalar relativity (X2C).", "structures": "Shapes, conformers and spins were searched with the learned potential OrbMol-v2. The lowest few of each spin were then relaxed in PBE0-D3(BJ), which also gave the harmonic vibrations. That used x2c-TZVPPall on C and H, and the energies' basis on other atoms.", "energies": "Single points on those structures, each with a search for lower electronic states, in x2c-TZVPPall (quadruple zeta from K on) with added diffuse functions, and with no counterpoise correction. Open shells are unrestricted, and so is a singlet where that lowers it. Each species has the spin that is lowest in ωB97M-V, which is the main method. ωB97M(2) is a double hybrid.", "CCSD(T)": "On restricted Hartree–Fock orbitals, in x2c-TZVPPall, plus MP2's change on going to x2c-QZVPPall with added diffuse functions. Hf to Hg instead have cc-pwCVTZ-PP and cc-pwCVQZ-PP, with core potentials. The valence is correlated, with any shells just under it, and the rest is frozen. It isn't extrapolated to a complete basis.", "thermal_terms": "An ideal gas at 1 bar, of rigid rotors with PBE0-D3(BJ)'s unscaled harmonic vibrations. The entropy of modes under about 100 cm⁻¹ is damped by Grimme's formula. Only one conformer counts, so entropies and free energies of floppy molecules are rough. All the methods share these terms, and the spin–orbit shift.", "charges_and_bond_orders": "Intrinsic charges and spin populations come from the DFT code's own form of intrinsic atomic orbitals, and bond orders are Wiberg–Mayer indices in similar orbitals.", "spin_orbit_coupling": "Its shift is that of self-consistent two-component PBE0, in a triple-zeta basis with spin–orbit core potentials on heavy atoms. A light degenerate radical has its first-order lowering instead, and a free F, Cl or Br atom has its hydride's shift plus that lowering (an atom's from the DFT code's built-in PBE atom)."}, "check_against_measurements": "This reaction counts as unchecked, as the check had too few cases like it. On 16 measured enthalpies of reductive elimination (of H2, CH4, SiH4 or a halogen, mostly from groups 13 and 14), ωB97M-V is off by a mean of 11 kJ/mol (3.7%), and passes the marks that were set beforehand.", "check_of_the_search": "Of 139 random reactions that were searched again, with 2.5 times the effort and other random starts, 0 of 263 species and 2 of 32 saddles came out over 4 kJ/mol lower. The largest fall in a barrier was 41 kJ/mol (13%). The reaction enthalpies moved by a mean of 0.1 kJ/mol (0.04%). That leaves out 1 whose repeat hadn't ended.", "products_less_reactants": {"enthalpy_at_298_K_kJ_per_mol": {"ωB97M-V": 125.5, "PBE0-D3(BJ)": 133.6, "r²SCAN-D4": 137.0, "ωB97M(2)": 129.3, "CCSD(T)": 121.9}, "agreement": "The 5 values agree on its sign. They span 15 kJ/mol, or 12% of ωB97M-V's.", "its_parts_kJ_per_mol": {"ωB97M-V electronic energy": 132.0, "spin–orbit shift": -1.1, "PBE0-D3(BJ) zero-point energy": -8.3, "heating to 298 K": 3.0}, "PBE0-D3(BJ)_entropy_at_298_K_J_per_mol_K": 146, "ωB97M-V_Gibbs_energy_at_1_bar_kJ_per_mol": {"298 K": 82, "500 K": 52, "700 K": 22}, "D3(BJ)_dispersion's_part_of_PBE0's_value_kJ_per_mol": 7.8}, "barrier": {"path": "One step, in the reactant's spin, in which a hydrogen moves from the centre to the ligand, which leaves. No other mechanism was searched, and one may be faster.", "search": "It's the lowest found in 16 tries with the learned potential OrbMol-v2, refined in PBE0-D3(BJ). It was followed downhill to both sides in PBE0-D3(BJ) too.", "check_against_measurements": "This reaction counts as unchecked, as the check had too few cases like it. A check on 9 measured activation energies (of β-hydride elimination from alkyls of B, Al and Ga, and of the decay of SiH4, Si2H6 and GeH4) missed its marks, as only 5 gave a saddle in PBE0. With ωB97M-V added for such saddles, 9 of the same cases give one, and ωB97M-V is off by a mean of 10 kJ/mol (6.3%), and most on Si2H6, whose saddle lies under its products. Its changes between like molecules are 83% off, and too few are clear for a verdict.", "from_the_separate_reactants_to_the_saddle_without_tunnelling": {"enthalpy_at_298_K_kJ_per_mol": {"ωB97M-V": 183.7, "PBE0-D3(BJ)": 162.7, "r²SCAN-D4": 152.0, "ωB97M(2)": 183.5, "CCSD(T)": 170.4}, "agreement": "The 5 values agree on its sign. They span 32 kJ/mol, or 17% of ωB97M-V's.", "its_parts_kJ_per_mol": {"ωB97M-V electronic energy": 190.4, "spin–orbit shift": -0.2, "PBE0-D3(BJ) zero-point energy": -5.6, "heating to 298 K": -0.9}, "PBE0-D3(BJ)_entropy_at_298_K_J_per_mol_K": 0, "ωB97M-V_Gibbs_energy_at_1_bar_kJ_per_mol": {"298 K": 184, "500 K": 183, "700 K": 183}, "D3(BJ)_dispersion's_part_of_PBE0's_value_kJ_per_mol": -0.6}, "saddle_in_PBE0-D3(BJ)": {"imaginary_wavenumber_cm⁻¹": 1037, "breaking": [{"bond": "Sn–H", "length_Å": 1.779, "order": 0.7}, {"bond": "Sn–S", "length_Å": 2.618, "order": 0.87}], "forming": [{"bond": "S–H", "length_Å": 1.85, "order": 0.27}], "moving_hydrogen's_intrinsic_charge_e": 0.04, "centre's_intrinsic_charge_e": 0.39, "atoms_Å": "Sn 0.000 0.000 0.000; H -0.326 -1.632 0.628; H 1.242 0.145 -1.178; H -0.025 1.455 0.918; C 0.121 -1.043 3.114; S 1.155 -1.585 1.735; H 0.112 -1.825 3.871; H -0.906 -0.867 2.782; H 0.515 -0.121 3.541"}}, "rates": {"method": "Transition-state theory for this one path, with no tunnelling or recrossing. It's capped where the step or its reverse would outrun the collisions of hard spheres 5 Å across. It's the forward rate alone, in the high-pressure limit, so a small molecule at a reactor's pressure can be far slower, and a surface far faster. The rates aren't checked against measurements, and an error of 10 kJ/mol changes one 8-fold at 300 °C. The methods share their entropies, whose error can be tenfold too, and isn't in the spread.", "200 °C": {"log10_of_the_rate_per_s": {"ωB97M-V": -7.2, "PBE0-D3(BJ)": -4.9, "r²SCAN-D4": -3.7, "ωB97M(2)": -7.2, "CCSD(T)": -5.8}, "spread_across_methods_in_powers_of_ten": 3.5, "in_ωB97M-V": {"set_by": "the saddle", "ΔH_kJ_per_mol": 183, "log10_of_the_prefactor_of_exp(−ΔH/RT)_per_s": 12.9}}, "300 °C": {"log10_of_the_rate_per_s": {"ωB97M-V": -3.6, "PBE0-D3(BJ)": -1.7, "r²SCAN-D4": -0.7, "ωB97M(2)": -3.6, "CCSD(T)": -2.4}, "spread_across_methods_in_powers_of_ten": 2.9, "in_ωB97M-V": {"set_by": "the saddle", "ΔH_kJ_per_mol": 182, "log10_of_the_prefactor_of_exp(−ΔH/RT)_per_s": 13.0}}, "400 °C": {"log10_of_the_rate_per_s": {"ωB97M-V": -1.0, "PBE0-D3(BJ)": 0.6, "r²SCAN-D4": 1.4, "ωB97M(2)": -1.0, "CCSD(T)": 0.0}, "spread_across_methods_in_powers_of_ten": 2.5, "in_ωB97M-V": {"set_by": "the saddle", "ΔH_kJ_per_mol": 182, "log10_of_the_prefactor_of_exp(−ΔH/RT)_per_s": 13.0}}}, "species": [{"species": "SnH3(SMe)", "name": "trihydrido(methanethiolato)tin", "formula": "CH6SSn", "spin": "singlet", "starts_relaxed": {"by the learned potential": 16, "by DFT, until clearly higher": 1}, "in_PBE0-D3(BJ)": {"bonds_to_the_centre": [{"ligand": "H", "count": 3, "distances_Å": {"Sn–H": 1.703}, "bond_order": 0.95, "relaxed_force_constant_N_per_m": 224, "ligand's_intrinsic_charge_e": -0.12}, {"ligand": "SMe", "count": 1, "distances_Å": {"Sn–S": 2.396}, "bond_order": 0.94, "relaxed_force_constant_N_per_m": 195, "ligand's_intrinsic_charge_e": -0.25}], "angles_degrees": {"H–Sn–H": [109, 112], "H–Sn–S": [107, 109]}, "centre's_charge_e": {"intrinsic": 0.67, "Bader": 1.45}, "dipole_moment_D": 1.47, "highest_filled_level_eV": -6.73, "orbital_gap_eV": 6.14, "zero_point_energy_kJ_per_mol": 154.8, "entropy_at_298_K_J_per_mol_K": 337, "strongest_harmonic_infrared_bands_[cm⁻¹,km/mol]": [[460, 54], [677, 226], [718, 66], [1928, 274], [1962, 136]], "atoms_Å": "Sn 0.000 0.000 0.000; H -0.658 -0.544 -1.474; H 1.707 0.099 -0.065; H -0.635 1.523 0.451; C 0.168 -0.847 3.116; S -0.610 -1.614 1.663; H 1.247 -0.769 2.997; H -0.042 -1.502 3.962; H -0.256 0.135 3.323"}}, {"species": "SnH2", "name": "tin dihydride", "formula": "H2Sn", "spin": "singlet", "spins_tried": ["singlet", "triplet"], "starts_relaxed": {"by the learned potential": 18, "by DFT, until clearly higher": 6}, "in_PBE0-D3(BJ)": {"bonds_to_the_centre": [{"ligand": "H", "count": 2, "distances_Å": {"Sn–H": 1.774}, "bond_order": 0.97, "relaxed_force_constant_N_per_m": 176, "ligand's_intrinsic_charge_e": -0.16}], "angles_degrees": {"H–Sn–H": [91]}, "centre's_charge_e": {"intrinsic": 0.32, "Bader": 0.84}, "dipole_moment_D": 0.67, "highest_filled_level_eV": -6.62, "orbital_gap_eV": 3.63, "zero_point_energy_kJ_per_mol": 25.4, "entropy_at_298_K_J_per_mol_K": 230, "strongest_harmonic_infrared_bands_[cm⁻¹,km/mol]": [[786, 76], [1730, 846]], "atoms_Å": "Sn 0.000 0.000 0.000; H 1.169 0.105 -1.330; H 1.075 -1.102 0.882"}}, {"species": "MeSH", "name": "methanethiol", "formula": "CH4S", "smiles": "CS", "spin": "singlet"}], "run_times": ["search over shapes, conformers and spins, with the learned potential OrbMol-v2, 3 runs (3 to 9 atoms): 14 to 23 s each on 4 vCPUs (AMD EPYC).", "PBE0-D3(BJ) relaxations and vibrations, in the DFT code, 3 runs (3 to 9 atoms): 24 to 98 s each on 4 vCPUs (AMD EPYC).", "single points in four functionals, with PBE0's charges and bond orders, in the DFT code, 4 runs (3 to 9 atoms): 17 to 88 s each on 4 vCPUs (AMD EPYC).", "PBE0 single points without and with spin–orbit coupling, in the DFT code, 4 runs (3 to 9 atoms): 4 to 8 s each on 4 vCPUs (AMD EPYC).", "CCSD(T) in a triple-zeta basis, and MP2 in a quadruple-zeta one, in the DFT code, 2 runs (9 atoms): 32 to 37 s each on 8 vCPUs (AMD EPYC).", "CCSD(T) in a triple-zeta basis, and MP2 in a quadruple-zeta one, in the DFT code, 2 runs (3 to 6 atoms): 6 to 13 s each on 4 vCPUs (AMD EPYC).", "search for the saddle point, with the learned potential OrbMol-v2 (9 atoms): 71 s on 4 vCPUs (AMD EPYC).", "PBE0-D3(BJ) saddle search and vibrations, in the DFT code (9 atoms): 204 s on 4 vCPUs (AMD EPYC)."]}